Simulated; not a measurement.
{"formula": "Ca2YW2O8(AsO4)", "space_group": "I4_1/a", "property": "band gap", "method": {"name": "HSE06, without phonons or spin–orbit coupling, but for the values that name the coupling", "program": "dft"}, "notes": ["Whether the gap is direct is left open, since the calculated cell is nearly 3 copies of a smaller one, whose bands it folds together.", "The change that spin–orbit coupling makes to the gap is from HSE06 made self-consistent with it."], "structure": {"origin_choice": 2, "cell": {"a": 5.144, "c": 33.953}, "sites": [["Ca", "8e", 0, 0.25, 0.4591], ["Y", "4a", 0, 0.25, 0.125], ["W", "8e", 0, 0.25, 0.2978], ["As", "4b", 0, 0.25, 0.625], ["O", "16f", 0.1345, 0.0089, 0.2665], ["O", "16f", 0.1592, 0.474, 0.071], ["O", "16f", 0.1852, 0.0427, 0.5976]], "relaxed_in": "r²SCAN", "starting_structure": "a measured one from the Crystallography Open Database"}, "values": {"band_gap_eV": 5.46, "gap_type": null, "least_direct_gap_eV": null, "band_gap_with_spin_orbit_eV": 5.45}, "ground_state": {"method": "r²SCAN", "program": "dft", "energy_above_hull_meV_per_atom": 0, "band_gap_eV": 4.34, "band_gap_with_spin_orbit_eV": 4.32, "magnetic_order": "none"}, "notes_on_the_results": {"on_the_method": {"known_error": "In our tests on 35 oxides of early transition metals to which it gave over 4 eV, HSE06's gap was always wider than the measured one, mostly an edge of absorption, by 1.0 eV on average."}}, "run_times": {"this_property": ["HSE06 single point with band energies (36 atoms, 25 k-points, bands at 5 k-points): 54 s on 16 vCPUs (AMD EPYC).", "HSE06 single point (36 atoms, 25 k-points): 29 s on 16 vCPUs (AMD EPYC).", "HSE06+SOC single point (36 atoms, 25 k-points): 2.6 min on 32 vCPUs (AMD EPYC).", "Together these used 1.8 vCPU-hours."]}}